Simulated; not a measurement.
{"material": "Pm-3m ScAl₃(100) on Fd-3m PrPt₂(100)", "family": "joints between two conductors", "design": {"substrate": "PrPt2", "film": "ScAl3", "fit": 1}, "method": "One abrupt interface between two stoichiometric slabs in vacuum, at 0 K, with the film strained to the substrate. Indices are on the axes of each space group's standard setting. Each crystal was relaxed beforehand in r²SCAN+rVV10 in VASP. The learned potential PET-MAD ranked its faces and endings, and with D3 chose the arrangement, and but for magnetic metals and some other magnets set the film's thinning and inner displacements and each slab's far face, which DFT holds as they are. r²SCAN+rVV10 in our DFT code (PAW, 480 eV, dipole correction) relaxed up to 6 Å on each side of the interface, and the same atoms of each slab alone, for up to three pairs of endings. The values are those of the pair with the highest work of separation less the cost of its two cuts, which is the potential's less what the bare slabs gain in DFT.", "check_against_measurements": {"summary": "The works were compared with published values for 30 pairs. The 6 pairs of solid elements, whose values rest on estimated surface energies, were 0.27 J/m² off (root mean square), but the 24 of a metal on a carbide, nitride or boride, mostly measured as liquid drops and then raised by 28% (the median by which the solid metals' calculated surface energies exceed their liquids' measured surface tensions), were 1.3 J/m² too high on average, and their differences hardly beat predicting none (1.15 against 1.26 J/m²). The work functions of 41 faces, nearly all of elements, were 0.31 eV off, and 0.11 eV too low on average. Works between other compounds, and the distance, are unchecked. About a fifth of the library was added after this comparison: most of its magnets, ordered alloys and semimetals, every crystal of over 24 atoms, and those with Pr, Nd or a noble gas.", "properties": {"work of separation": {"bar": "missed, with an error in a change of 1.18 J/m², against a bar of 0.45 and 1.44 for predicting no change", "least_change_taken_as_resolved": "1.45 J/m²"}, "contact potential": {"bar": "missed, with an error in a change of 0.41 eV, against a bar of 0.30 and 0.82 for predicting no change", "least_change_taken_as_resolved": "0.45 eV"}}}, "warnings": ["The 4f electrons of Pr are held in the core, as for a trivalent atom, by pslibrary's PAW files with an added f projector that was set by agreement with VASP.", "Nothing tests how far the two crystals would react in time, or whether this interface could be grown. Other faces, endings or oxygen contents can give very different values."], "caution": "Some of these results are doubtful; see the notes after them.", "substrate": {"formula": "PrPt2", "space_group": "Fd-3m", "lattice_lengths_A": [7.769, 7.769, 7.769], "face": "(100)", "cells_in_the_ending": 1, "outer_planes_before_relaxing": "Pt₂, Pr at 1.0 Å, Pt₂ at 1.9 Å, Pr at 2.9 Å", "on_the_relaxed_bare_face": "each element's outermost atom lies at a depth of 0.0 Å for Pt and 0.5 Å for Pr", "bare_work_function_eV": 4.24}, "film": {"formula": "ScAl3", "space_group": "Pm-3m", "lattice_lengths_A": [4.079, 4.079, 4.079], "face": "(100)", "cells_in_the_ending": 1, "outer_planes_before_relaxing": "Al₂, ScAl at 2.0 Å", "on_the_relaxed_bare_face": "each element's outermost atom lies at a depth of 0.0 Å for Al and 2.1 Å for Sc", "note": "The lattice lengths are the unstrained crystal's, and the bare levels the strained film's.", "bare_work_function_eV": 4.45}, "fit": "9 cells of ScAl₃(100) on 5 of PrPt₂(100), with [001] along [01-3], in 150.9 Å² and 198 atoms; the film is strained by +0.4% and +0.4% in the plane and +0.0% along its normal", "values": {"work_of_separation_J_per_m2": 3.28, "shortest_distance_across_A": 2.43, "contact_potential_eV": 0.2}, "standard_errors": {}, "definitions": {"work_of_separation_J_per_m2": "The energy to part the interface into two relaxed slabs, with the film still strained.", "shortest_distance_across_A": "The shortest distance between an atom of the substrate and one of the film.", "contact_potential_eV": "The film's work function less the substrate's, on the bare faces that join."}, "search": ["the learned potential PET-MAD, with D3's dispersion, relaxed 48 placings of 6 pairs of endings, and has a work of separation of 3.42 J/m² for this one", "PrPt₂ ends, before relaxing and in one cell of its face, in Pt₂, Pr at 1.0 Å, Pt₂ at 1.9 Å, Pr at 2.9 Å", "ScAl₃ ends, before relaxing and in one cell of its face, in Al₂, ScAl at 2.0 Å", "the potential has no spin, and was given La in place of Pr"], "other_endings": ["in the same DFT with PrPt₂ ending in Pt, Pr at 1.0 Å, Pt₂ at 1.9 Å, Pr at 2.9 Å (the cut goes through a plane of Pt₂, and leaves it partly filled, with Pt), which ranks 0.35 J/m² behind: contact potential +0.78 eV and work of separation 2.97 J/m², with a bare work function of 3.67 eV for PrPt₂ and Al–Pt nearest across (its joined cell's furthest atom, of Al, moved 2.21 Å; less sure, for a rearranged joined cell and the start of a reaction or of mixing)", "in the same DFT with ScAl₃ ending in ScAl, Al₂ at 2.0 Å, which ranks 0.47 J/m² behind: contact potential −0.45 eV and work of separation 2.77 J/m², with a bare work function of 3.80 eV for ScAl₃ and Al–Pt nearest across (its joined cell's furthest atom, of Al, moved 0.54 Å)"], "bonding": "shortest distance across 2.43 Å (Al–Pt, the film's atom first); contacts within 1.17 times their covalent radii and 0.7 Å of both atoms' shortest: Al–Pt 23.9 per nm² at 2.43–2.95 Å, Al–Pr 4.0 per nm² at 2.95–3.18 Å", "structure": {"cell_A": [[5.493, 10.987, 0.0], [-10.987, 5.493, 0.0], [0.0, 0.0, 35.84]], "symbols": "Pr Pt Pt Pr Pt Pt Pr Pt Pt Pr Pt Pt Pr Pt Pt Pr Pt Pt Pr Pt Pt Pr Pt Pt Pr Pt Pt Pr Pt Pt Pr Pt Pt Pr Pt Pt Pr Pt Pt Pr Pt Pt Pr Pt Pt Pr Pt Pt Pr Pt Pt Pr Pt Pt Pr Pt Pt Pr Pt Pt Pr Pt Pt Pr Pt Pt Pr Pt Pt Pr Pt Pt Pr Pt Pt Pr Pt Pt Pr Pt Pt Pr Pt Pt Pr Pt Pt Pr Pt Pt Sc Al Al Al Sc Al Al Al Sc Al Al Al Sc Al Al Al Sc Al Al Al Sc Al Al Al Sc Al Al Al Sc Al Al Al Sc Al Al Al Sc Al Al Al Sc Al Al Al Sc Al Al Al Sc Al Al Al Sc Al Al Al Sc Al Al Al Sc Al Al Al Sc Al Al Al Sc Al Al Al Sc Al Al Al Sc Al Al Al Sc Al Al Al Sc Al Al Al Sc Al Al Al Sc Al Al Al Sc Al Al Al Sc Al Al Al Sc Al Al Al", "substrate_atoms": 90, "positions_from_the_learned_potential_A": [[-2.75, 8.25, 6.54], [-1.32, 5.49, 7.5], [-4.17, 5.5, 7.49], [-5.5, 8.24, 8.45], [-2.75, 6.88, 9.38], [-2.75, 9.6, 9.38], [-5.49, 5.5, 10.4], [-4.12, 8.24, 11.37], [-1.37, 8.24, 11.36], [-2.81, 5.56, 12.48], [-5.55, 9.65, 13.26], [-5.47, 6.91, 13.34], [-2.71, 8.56, 14.18], [-1.5, 5.23, 15.04], [-3.81, 6.61, 15.61], [-5.64, 8.72, 16.42], [-2.69, 8.12, 17.74], [-3.53, 10.87, 17.53], [-2.75, 13.74, 6.54], [-1.32, 10.98, 7.5], [-4.17, 10.99, 7.49], [-5.5, 13.74, 8.45], [-2.75, 12.37, 9.38], [-2.75, 15.09, 9.38], [-5.49, 10.99, 10.4], [-4.12, 13.73, 11.37], [-1.37, 13.73, 11.36], [-2.74, 11.24, 12.35], [-5.45, 15.1, 13.37], [-5.59, 12.4, 13.25], [-1.99, 13.64, 14.92], [-1.36, 10.86, 15.28], [-4.08, 11.17, 14.99], [-5.05, 13.8, 16.34], [-0.77, 11.93, 17.72], [-7.33, 3.76, 17.58], [-8.25, 8.25, 6.54], [-6.81, 5.49, 7.5], [-9.67, 5.5, 7.49], [-0.0, 2.75, 8.45], [-8.24, 6.88, 9.38], [-8.25, 9.6, 9.38], [0.0, 0.0, 10.4], [-9.61, 8.24, 11.37], [-6.86, 8.24, 11.36], [-8.22, 5.33, 12.52], [0.09, 4.09, 13.3], [0.0, 1.34, 13.35], [-8.36, 8.17, 14.45], [-6.78, 5.69, 15.32], [-9.52, 5.48, 15.33], [-0.37, 2.69, 16.44], [-8.16, 6.49, 17.63], [-8.77, 9.34, 17.35], [2.74, 8.25, 6.54], [-6.81, 10.98, 7.5], [1.32, 5.5, 7.49], [-0.0, 8.24, 8.45], [2.75, 6.88, 9.38], [2.74, 9.6, 9.38], [0.0, 5.5, 10.4], [1.38, 8.24, 11.37], [-6.86, 13.73, 11.36], [2.71, 5.49, 12.42], [0.06, 9.58, 13.31], [0.02, 6.86, 13.35], [2.87, 8.26, 14.52], [-6.92, 10.99, 15.2], [1.34, 5.54, 15.36], [0.09, 8.23, 16.33], [3.44, 7.0, 17.36], [2.9, 9.81, 17.57], [-2.75, 2.76, 6.54], [4.17, 10.98, 7.5], [1.32, 10.99, 7.49], [-5.5, 2.75, 8.45], [-2.75, 1.39, 9.38], [-2.75, 4.11, 9.38], [0.0, 10.99, 10.4], [-4.12, 2.75, 11.37], [-1.37, 2.75, 11.36], [2.77, 10.83, 12.37], [-5.41, 4.14, 13.38], [0.07, 12.3, 13.3], [-2.77, 2.56, 14.17], [4.13, 10.96, 15.33], [1.37, 10.89, 15.33], [-4.5, 4.18, 16.54], [-3.22, 1.62, 17.27], [-1.72, 5.46, 17.64], [-6.3, 10.0, 29.28], [-3.55, 10.92, 29.3], [-5.38, 11.83, 27.27], [-4.46, 9.09, 27.27], [-6.29, 10.0, 25.2], [-3.54, 10.91, 25.21], [-5.36, 11.85, 23.17], [-4.45, 9.08, 23.2], [-6.28, 10.0, 21.23], [-3.54, 10.95, 21.1], [-5.5, 11.69, 18.83], [-4.43, 9.17, 19.23], [-4.46, 13.66, 29.28], [-1.72, 14.58, 29.3], [-3.55, 15.49, 27.27], [-2.63, 12.75, 27.27], [-4.46, 13.66, 25.2], [-1.71, 14.58, 25.21], [-3.54, 15.48, 23.16], [-2.62, 12.76, 23.15], [-4.49, 13.68, 21.11], [-1.74, 14.59, 21.03], [-3.8, 15.61, 18.95], [-2.81, 12.82, 18.89], [-8.13, 6.34, 29.28], [-5.38, 7.26, 29.3], [-7.21, 8.17, 27.27], [-6.29, 5.42, 27.27], [-8.12, 6.34, 25.2], [-5.38, 7.25, 25.21], [-7.22, 8.15, 23.19], [-6.3, 5.41, 23.16], [-8.15, 6.34, 21.15], [-5.38, 7.25, 21.16], [-7.21, 8.28, 19.15], [-6.26, 5.57, 19.0], [-2.63, 8.17, 29.28], [0.12, 9.09, 29.3], [-1.72, 10.0, 27.27], [-0.8, 7.26, 27.27], [-2.63, 8.17, 25.2], [0.12, 9.08, 25.21], [-1.71, 10.02, 23.17], [-0.81, 7.26, 23.19], [-2.63, 8.17, 21.22], [0.12, 9.1, 21.13], [-1.65, 9.99, 19.0], [-0.8, 7.23, 19.2], [-0.8, 11.83, 29.28], [1.95, 12.75, 29.3], [0.12, 13.66, 27.27], [1.03, 10.92, 27.27], [-0.8, 11.83, 25.2], [1.95, 12.74, 25.21], [0.11, 13.66, 23.15], [1.03, 10.92, 23.16], [-0.78, 11.83, 21.11], [1.98, 12.73, 21.08], [-5.31, 2.7, 19.07], [1.09, 10.86, 18.91], [-4.46, 4.51, 29.28], [-1.72, 5.42, 29.3], [-3.55, 6.34, 27.27], [-2.63, 3.59, 27.27], [-4.46, 4.5, 25.2], [-1.71, 5.42, 25.21], [-3.55, 6.32, 23.18], [-2.64, 3.57, 23.16], [-4.47, 4.49, 21.12], [-1.72, 5.4, 21.08], [-3.64, 6.28, 19.05], [-2.54, 3.46, 18.93], [1.03, 6.34, 29.28], [-7.21, 12.75, 29.3], [1.95, 8.17, 27.27], [-8.12, 10.92, 27.27], [1.03, 6.34, 25.2], [-7.21, 12.74, 25.21], [1.95, 8.18, 23.19], [-8.12, 10.91, 23.2], [1.02, 6.35, 21.23], [-7.22, 12.73, 21.16], [1.86, 8.06, 19.08], [-8.13, 10.91, 19.17], [2.86, 10.0, 29.28], [-5.38, 16.41, 29.3], [3.78, 11.83, 27.27], [-6.29, 14.58, 27.27], [2.86, 10.0, 25.2], [-5.38, 16.41, 25.21], [3.77, 11.83, 23.17], [-6.29, 14.59, 23.17], [2.86, 10.0, 21.14], [-5.39, 16.4, 21.13], [3.92, 11.76, 18.96], [-6.39, 14.36, 19.08], [-0.8, 2.68, 29.28], [-9.04, 9.09, 29.3], [0.12, 4.51, 27.27], [-9.95, 7.26, 27.27], [-0.8, 2.67, 25.2], [-9.04, 9.08, 25.21], [0.1, 4.49, 23.18], [-9.96, 7.24, 23.18], [-0.77, 2.65, 21.15], [-9.03, 9.1, 21.17], [0.23, 4.64, 18.94], [-9.9, 7.47, 19.09]], "relaxed_positions_A": [[-2.75, 8.25, 6.54], [-1.32, 5.49, 7.5], [-4.17, 5.5, 7.49], [-5.5, 8.24, 8.45], [-2.75, 6.88, 9.38], [-2.75, 9.6, 9.38], [-5.49, 5.5, 10.4], [-4.12, 8.24, 11.37], [-1.37, 8.24, 11.36], [-2.75, 5.56, 12.36], [-5.52, 9.62, 13.22], [-5.53, 6.9, 13.24], [-2.72, 8.42, 14.25], [-1.33, 5.45, 15.07], [-3.92, 6.06, 15.26], [-5.62, 8.4, 16.3], [-2.78, 8.07, 17.54], [-3.67, 10.86, 17.56], [-2.75, 13.74, 6.54], [-1.32, 10.98, 7.5], [-4.17, 10.99, 7.49], [-5.5, 13.74, 8.45], [-2.75, 12.37, 9.38], [-2.75, 15.09, 9.38], [-5.49, 10.99, 10.4], [-4.12, 13.73, 11.37], [-1.37, 13.73, 11.36], [-2.74, 11.07, 12.29], [-5.45, 15.07, 13.34], [-5.54, 12.36, 13.26], [-2.33, 13.63, 14.52], [-1.34, 10.92, 15.22], [-4.07, 11.02, 15.01], [-5.22, 13.67, 16.31], [-0.92, 12.01, 17.63], [-7.83, 3.86, 17.16], [-8.25, 8.25, 6.54], [-6.81, 5.49, 7.5], [-9.67, 5.5, 7.49], [-0.0, 2.75, 8.45], [-8.24, 6.88, 9.38], [-8.25, 9.6, 9.38], [0.0, 0.0, 10.4], [-9.61, 8.24, 11.37], [-6.86, 8.24, 11.36], [-8.24, 5.41, 12.43], [0.07, 4.11, 13.29], [0.02, 1.35, 13.35], [-8.34, 8.18, 14.33], [-6.83, 5.67, 15.25], [-9.53, 5.4, 15.28], [-0.26, 2.72, 16.39], [-8.28, 6.59, 17.52], [-8.58, 9.49, 17.15], [2.74, 8.25, 6.54], [-6.81, 10.98, 7.5], [1.32, 5.5, 7.49], [-0.0, 8.24, 8.45], [2.75, 6.88, 9.38], [2.74, 9.6, 9.38], [0.0, 5.5, 10.4], [1.38, 8.24, 11.37], [-6.86, 13.73, 11.36], [2.75, 5.51, 12.38], [0.0, 9.6, 13.25], [0.02, 6.88, 13.25], [2.85, 8.27, 14.39], [-6.87, 10.89, 15.19], [1.41, 5.6, 15.21], [0.1, 8.23, 16.25], [3.14, 6.88, 17.2], [2.83, 9.74, 17.48], [-2.75, 2.76, 6.54], [4.17, 10.98, 7.5], [1.32, 10.99, 7.49], [-5.5, 2.75, 8.45], [-2.75, 1.39, 9.38], [-2.75, 4.11, 9.38], [0.0, 10.99, 10.4], [-4.12, 2.75, 11.37], [-1.37, 2.75, 11.36], [2.78, 10.91, 12.37], [-5.39, 4.15, 13.39], [0.09, 12.32, 13.3], [-2.73, 2.72, 14.16], [4.14, 10.95, 15.27], [1.4, 10.87, 15.21], [-4.85, 3.81, 16.57], [-2.99, 1.5, 17.03], [-1.87, 5.33, 17.61], [-6.4, 9.98, 29.25], [-3.65, 10.9, 29.27], [-5.49, 11.81, 27.24], [-4.57, 9.07, 27.25], [-6.4, 9.98, 25.18], [-3.65, 10.89, 25.18], [-5.47, 11.82, 23.13], [-4.55, 9.06, 23.14], [-6.39, 9.97, 21.18], [-3.66, 10.91, 20.94], [-5.64, 11.69, 18.86], [-4.56, 9.09, 19.12], [-4.57, 13.64, 29.25], [-1.82, 14.56, 29.27], [-3.66, 15.47, 27.24], [-2.74, 12.73, 27.25], [-4.57, 13.64, 25.18], [-1.82, 14.56, 25.18], [-3.65, 15.47, 23.13], [-2.73, 12.73, 23.11], [-4.6, 13.65, 21.07], [-1.87, 14.57, 21.03], [-3.87, 15.61, 18.94], [-2.91, 12.93, 18.78], [-8.24, 6.32, 29.25], [-5.49, 7.23, 29.27], [-7.32, 8.15, 27.24], [-6.4, 5.4, 27.25], [-8.23, 6.31, 25.18], [-5.48, 7.23, 25.18], [-7.31, 8.13, 23.15], [-6.4, 5.39, 23.12], [-8.23, 6.34, 21.1], [-5.48, 7.22, 21.05], [-7.28, 8.29, 19.05], [-6.48, 5.41, 18.91], [-2.74, 8.15, 29.25], [0.01, 9.07, 29.27], [-1.82, 9.98, 27.24], [-0.91, 7.23, 27.25], [-2.74, 8.15, 25.18], [0.01, 9.06, 25.18], [-1.82, 9.98, 23.11], [-0.92, 7.24, 23.14], [-2.73, 8.14, 21.1], [-0.0, 9.07, 21.0], [-1.7, 9.93, 18.85], [-0.9, 7.18, 19.07], [-0.91, 11.81, 29.25], [1.84, 12.73, 29.27], [0.01, 13.64, 27.24], [0.93, 10.9, 27.25], [-0.91, 11.81, 25.18], [1.84, 12.72, 25.18], [0.01, 13.63, 23.11], [0.92, 10.9, 23.11], [-0.92, 11.78, 21.05], [1.87, 12.71, 21.0], [-5.56, 2.68, 19.2], [1.02, 10.98, 18.75], [-4.57, 4.49, 29.25], [-1.82, 5.4, 29.27], [-3.66, 6.32, 27.24], [-2.74, 3.57, 27.25], [-4.57, 4.48, 25.18], [-1.82, 5.4, 25.18], [-3.65, 6.3, 23.11], [-2.74, 3.56, 23.11], [-4.58, 4.48, 21.04], [-1.83, 5.37, 20.93], [-3.83, 6.28, 18.89], [-2.66, 3.31, 18.84], [0.92, 6.32, 29.25], [-7.32, 12.73, 29.27], [1.84, 8.15, 27.24], [-8.23, 10.9, 27.25], [0.92, 6.31, 25.18], [-7.31, 12.72, 25.18], [1.84, 8.17, 23.14], [-8.23, 10.9, 23.16], [0.9, 6.33, 21.18], [-7.33, 12.71, 21.11], [1.76, 8.04, 19.01], [-8.24, 10.91, 19.17], [2.75, 9.98, 29.25], [-5.49, 16.39, 29.27], [3.67, 11.81, 27.24], [-6.4, 14.56, 27.25], [2.75, 9.98, 25.18], [-5.48, 16.39, 25.18], [3.66, 11.8, 23.12], [-6.4, 14.57, 23.13], [2.73, 9.98, 21.07], [-5.49, 16.39, 21.07], [3.89, 11.69, 18.92], [-6.49, 14.34, 19.07], [-0.91, 2.65, 29.25], [-9.15, 9.07, 29.27], [0.01, 4.49, 27.24], [-10.06, 7.23, 27.25], [-0.91, 2.65, 25.18], [-9.15, 9.06, 25.18], [-0.01, 4.48, 23.14], [-10.06, 7.22, 23.14], [-0.88, 2.63, 21.1], [-9.14, 9.09, 21.12], [0.14, 4.57, 18.94], [-9.99, 7.41, 19.1]], "largest_force_eV_per_A": 0.064}, "notes_on_the_results": {"warnings": ["The joined cell has rearranged, moving an atom of Pt in PrPt₂ by 1.9 Å, and another search could end elsewhere."]}, "run_times": ["structure search with the learned potential PET-MAD and D3 (198 atoms): 602 s on 16 vCPUs (AMD EPYC).", "r²SCAN+rVV10 relaxation of a slab in our DFT code, 7 runs (90 to 198 atoms): 98 to 1,000 s each on 16 vCPUs (AMD EPYC, Intel Xeon).", "r²SCAN+rVV10 single point of a slab in our DFT code, 3 runs (198 atoms): 423 to 633 s each on 60 vCPUs (AMD EPYC, Intel Xeon).", "r²SCAN+rVV10 single point of a slab in our DFT code, 4 runs (90 to 108 atoms): 38 to 346 s each on 16 vCPUs (Intel Xeon)."]}